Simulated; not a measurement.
{"title": "The residual resistivity of Ir (fcc) with Ta on sites of Ir, 2.9 for each 100 of all its sites", "composition, at.%": {"Ir": 97.1, "Ta": 2.9}, "the perfect crystal": "Ir (fcc), Fm-3m (225)", "series": ["The residual resistivity of Ir (fcc) with Ta on sites of Ir", "The residual resistivity of Ir (fcc) with defects, about 3 for each 100 of all the crystal's sites", "The residual resistivity of metals with Ta on sites of the host, about 3 for each 100 of all the crystal's sites"], "method": "The Kubo–Greenwood formula, summed by our own script on the levels and velocities of plane-wave PAW DFT in VASP 6.6.1, in r²SCAN, PBEsol and LDA, all on structures that PBEsol relaxed at 400 eV on 2×2×2 k-points. Each method has one self-consistent run on each cell, on 8 other inequivalent k-points, at 400 eV, with a Gaussian smearing of 0.1 eV and the PBE PAW datasets Ta and Ir. The runs have no spin, and no moments were tried. A periodic cell conducts perfectly by itself, so each one's conductivity, as a mean over directions, was summed with an added scattering rate η of 0.1 to 0.5 eV (a Lorentzian's half width), and fitted to 1/(ρ + aη) + cη. The result is the cells' mean ρ, and the extrapolation is our own. The atoms are at rest, so it leaves out phonons, as well as grain boundaries, surfaces, spin–orbit coupling and localisation beyond the cell.", "structures found by": "Three supercells of different shapes each had 208 Ir sites. In each, 6 random Ir atoms were replaced by Ta. Each cell was shaken and relaxed on the learned potential PET-MAD, and PBEsol then relaxed its atoms and its cell. The disorder is frozen in, and wasn't annealed. We didn't calculate whether the crystal would hold so much, or would hold it in this form, so a real film may instead have other defects, clusters or a second phase.", "our tests": "We compared about 680 of our results with about 3 defects for each 100 sites, in PBEsol, with the dilute limit by another method and program, which they needn't match exactly. In hosts with ample carriers, about 530 defects with no spin gave a median of 0.99 times that limit, with four fifths between 0.78 and 1.22 times, and all between 0.3 and 2.5. Another 70 weak scatterers, whose limit is under 5 µΩ·cm, gave 0.8 to 2.3 times, and 34 that were run with spin 0.2 to 1.9. In semimetals and other hosts with few carriers, 46 gave 0.1 to 3.3 times. That leaves out the cases that we call unresolved and ten whose guests lay in another place, and no larger amount was compared. The functionals share these errors, so their spread is no bound on them.", "lab check": "This method narrowly passed its lab check on crystals. r²SCAN (or PBEsol, for three with moments) was off by a factor of 1.32 on average, where our limit for passing is 1.35, against the measured residual resistivities of 21 crystals with 2 to 26% of vacancies or solutes. It gave 0.6 to 1.3 times the measured value, but 3.5 times for one nitride whose perfect crystal is unstable. It put in the right order all ten pairs that differ only in amount, and whose measured values differ by over 20%. None had interstitials or exchanged atoms, and none was of NiAl, TiN, Ru, Mo, Rh or Ir.", "doubts": ["Spin–orbit coupling, which these values lack, raised the resistivity of a lone defect of their sort by 24% in our other runs."], "results": {"r²SCAN": {"the residual resistivity, in µΩ·cm": 8.2, "the same from each cell alone, µΩ·cm": [7.6, 8.8, 8.0], "the same from η of 0.2 to 0.6 eV, µΩ·cm": 8.8, "the same for the perfect crystal, which should give zero, µΩ·cm": 0.1, "states at the Fermi level, per eV and atom": 0.83, "the perfect crystal's states there": 0.81}, "PBEsol": {"the residual resistivity, in µΩ·cm": 7.6, "the same from each cell alone, µΩ·cm": [7.0, 8.3, 7.5], "the same from η of 0.2 to 0.6 eV, µΩ·cm": 8.2, "the same for the perfect crystal, which should give zero, µΩ·cm": 0.1, "states at the Fermi level, per eV and atom": 0.88, "the perfect crystal's states there": 0.84}, "LDA": {"the residual resistivity, in µΩ·cm": 7.7, "the same from each cell alone, µΩ·cm": [7.2, 8.3, 7.5], "the same from η of 0.2 to 0.6 eV, µΩ·cm": 8.3, "the same for the perfect crystal, which should give zero, µΩ·cm": 0.1, "states at the Fermi level, per eV and atom": 0.87, "the perfect crystal's states there": 0.84}}, "the methods' range, as % of their mean": 8, "the resistivity over the number of defects for each 100 of all the sites, µΩ·cm": {"r²SCAN": 2.8, "PBEsol": 2.6, "LDA": 2.7}, "each element's rough share of the states at the Fermi level within the atoms' spheres, in r²SCAN, %": {"Ir": 99, "Ta": 1}, "the relaxed cells, in PBEsol": {"density, g/cm³": 22.5, "the perfect crystal's density, g/cm³": 22.6, "swelling over the perfect crystal with as many sites, % by volume (unsure by 0.5 points or more)": 0.5, "the largest principal strain of any cell against the perfect crystal, at equal volumes, % (unsure by up to 2 points)": 0.1, "rms move of the atoms from their sites, Å": 0.02, "shortest and typical distance from an atom of the first element to the nearest of the second, Å": {"Ta–Ta": [2.88, 4.52], "Ta–Ir": [2.63, 2.69], "Ir–Ir": [2.65, 2.69]}}, "the first cell": {"vectors, Å": [[3.844, -9.605, 9.605], [3.84, -7.686, -11.527], [13.44, 5.761, 0.003]], "atoms, Å": [["Ta", 15.35, -0.01, -3.85], ["Ta", 11.53, -7.68, 7.68], ["Ta", 3.84, -1.99, -1.96], ["Ta", 11.53, 1.92, 1.94], ["Ta", 3.85, 0.13, 0.0], ["Ta", 3.84, -1.98, 1.97], ["Ir", 17.27, -3.85, -9.59], ["Ir", 17.28, -5.78, -7.68], ["Ir", 17.28, -7.68, -5.77], ["Ir", 15.37, -11.53, -3.84], ["Ir", 17.28, -9.61, -3.84], ["Ir", 19.2, -7.69, -3.84], ["Ir", 15.39, -13.42, -1.92], ["Ir", 17.29, -11.52, -1.92], ["Ir", 19.2, -9.61, -1.91], ["Ir", 11.54, -5.75, -9.6], ["Ir", 13.44, -3.84, -9.61], ["Ir", 15.36, -1.93, -9.6], ["Ir", 9.6, -9.61, -7.68], ["Ir", 11.54, -7.69, -7.67], ["Ir", 13.44, -5.77, -7.68], ["Ir", 15.36, -3.87, -7.7], ["Ir", 9.6, -11.53, -5.76], ["Ir", 11.55, -9.61, -5.74], ["Ir", 13.44, -7.68, -5.76], ["Ir", 15.36, -5.77, -5.76], ["Ir", 17.26, -3.85, -5.74], ["Ir", 9.61, -13.45, -3.84], ["Ir", 11.51, -11.51, -3.84], ["Ir", 13.44, -9.61, -3.84], ["Ir", 15.36, -7.69, -3.85], ["Ir", 17.28, -5.77, -3.84], ["Ir", 9.59, -15.35, -1.92], ["Ir", 11.52, -13.44, -1.92], ["Ir", 13.44, -11.53, -1.92], ["Ir", 15.36, -9.61, -1.92], ["Ir", 17.28, -7.69, -1.92], ["Ir", 15.35, -11.49, 0.02], ["Ir", 17.29, -9.61, 0.01], ["Ir", 19.2, -7.69, 0.01], ["Ir", 5.8, -7.68, -9.61], ["Ir", 7.67, -5.76, -9.58], ["Ir", 9.61, -3.84, -9.6], ["Ir", 5.75, -9.61, -7.68], ["Ir", 7.68, -7.69, -7.68], ["Ir", 9.61, -5.76, -7.68], ["Ir", 11.52, -3.84, -7.69], ["Ir", 13.44, -1.92, -7.68], ["Ir", 15.35, -0.01, -7.68], ["Ir", 5.78, -11.54, -5.74], ["Ir", 7.68, -9.6, -5.77], ["Ir", 9.6, -7.69, -5.76], ["Ir", 11.5, -5.77, -5.74], ["Ir", 13.44, -3.85, -5.77], ["Ir", 15.36, -1.9, -5.74], ["Ir", 7.68, -11.52, -3.85], ["Ir", 9.61, -9.61, -3.85], ["Ir", 11.52, -7.69, -3.84], ["Ir", 13.44, -5.77, -3.85], ["Ir", 15.36, -3.84, -3.84], ["Ir", 7.66, -13.41, -1.92], ["Ir", 9.6, -11.53, -1.92], ["Ir", 11.52, -9.6, -1.91], ["Ir", 13.44, -7.69, -1.92], ["Ir", 15.36, -5.76, -1.92], ["Ir", 17.29, -3.84, -1.92], ["Ir", 7.67, -15.35, 0.01], ["Ir", 9.6, -13.44, 0.0], ["Ir", 11.52, -11.53, 0.0], ["Ir", 13.44, -9.6, 0.0], ["Ir", 15.36, -7.68, 0.0], ["Ir", 17.28, -5.77, 0.0], ["Ir", 13.45, -11.53, 1.92], ["Ir", 15.34, -9.6, 1.91], ["Ir", 17.28, -7.69, 1.92], ["Ir", 3.82, -7.69, -7.67], ["Ir", 5.78, -5.76, -7.7], ["Ir", 7.68, -3.82, -7.66], ["Ir", 5.76, -7.69, -5.77], ["Ir", 7.68, -5.75, -5.74], ["Ir", 9.61, -3.85, -5.77], ["Ir", 11.52, -1.92, -5.76], ["Ir", 13.44, 0.0, -5.76], ["Ir", 5.78, -9.63, -3.84], ["Ir", 7.68, -7.69, -3.85], ["Ir", 9.6, -5.77, -3.84], ["Ir", 11.5, -3.87, -3.84], ["Ir", 13.44, -1.93, -3.85], ["Ir", 5.76, -11.53, -1.92], ["Ir", 7.69, -9.61, -1.92], ["Ir", 9.6, -7.69, -1.92], ["Ir", 11.52, -5.77, -1.92], ["Ir", 13.45, -3.85, -1.92], ["Ir", 15.35, -1.92, -1.92], ["Ir", 7.68, -11.52, 0.0], ["Ir", 9.6, -9.61, 0.0], ["Ir", 11.52, -7.69, 0.0], ["Ir", 13.45, -5.77, 0.0], ["Ir", 15.36, -3.87, 0.01], ["Ir", 7.68, -13.45, 1.93], ["Ir", 9.6, -11.53, 1.93], ["Ir", 11.52, -9.6, 1.92], ["Ir", 13.44, -7.68, 1.92], ["Ir", 15.37, -5.77, 1.92], ["Ir", 17.28, -3.84, 1.92], ["Ir", 13.45, -9.6, 3.84], ["Ir", 15.38, -7.69, 3.82], ["Ir", 17.27, -5.77, 3.82], ["Ir", 3.84, -5.78, -5.79], ["Ir", 5.75, -3.84, -5.76], ["Ir", 7.7, -1.94, -5.8], ["Ir", 3.85, -7.68, -3.84], ["Ir", 5.76, -5.76, -3.84], ["Ir", 7.68, -3.84, -3.84], ["Ir", 9.6, -1.93, -3.84], ["Ir", 11.52, -0.01, -3.84], ["Ir", 13.44, 1.92, -3.84], ["Ir", 5.77, -7.69, -1.92], ["Ir", 7.7, -5.79, -1.93], ["Ir", 9.6, -3.85, -1.92], ["Ir", 11.54, -1.97, -1.94], ["Ir", 13.41, -0.03, -1.92], ["Ir", 5.76, -9.6, -0.01], ["Ir", 7.69, -7.69, 0.0], ["Ir", 9.61, -5.76, 0.0], ["Ir", 11.52, -3.85, 0.0], ["Ir", 13.44, -1.93, 0.0], ["Ir", 15.35, -0.01, 0.0], ["Ir", 5.76, -11.5, 1.91], ["Ir", 7.69, -9.6, 1.92], ["Ir", 9.61, -7.68, 1.92], ["Ir", 11.53, -5.76, 1.92], ["Ir", 13.44, -3.85, 1.92], ["Ir", 15.38, -1.95, 1.92], ["Ir", 7.68, -11.52, 3.84], ["Ir", 9.61, -9.6, 3.84], ["Ir", 11.52, -7.68, 3.85], ["Ir", 13.44, -5.76, 3.85], ["Ir", 15.36, -3.85, 3.84], ["Ir", 13.45, -7.69, 5.76], ["Ir", 15.35, -5.74, 5.77], ["Ir", 17.27, -3.84, 5.74], ["Ir", 15.36, 1.91, -5.76], ["Ir", 3.85, -3.85, -3.86], ["Ir", 5.79, -1.91, -3.84], ["Ir", 7.7, 0.0, -3.87], ["Ir", 3.84, -5.78, -1.94], ["Ir", 5.77, -3.85, -1.92], ["Ir", 7.7, -1.92, -1.94], ["Ir", 9.6, -0.01, -1.92], ["Ir", 11.52, 1.92, -1.92], ["Ir", 13.42, 3.84, -1.94], ["Ir", 3.85, -7.68, -0.01], ["Ir", 5.78, -5.77, 0.02], ["Ir", 7.69, -3.86, 0.0], ["Ir", 9.59, -1.92, 0.0], ["Ir", 11.49, -0.01, 0.02], ["Ir", 13.42, 1.9, 0.0], ["Ir", 5.76, -7.69, 1.92], ["Ir", 7.7, -5.79, 1.92], ["Ir", 9.61, -3.84, 1.92], ["Ir", 11.52, -1.93, 1.92], ["Ir", 13.42, -0.03, 1.92], ["Ir", 5.76, -9.61, 3.85], ["Ir", 7.67, -7.67, 3.81], ["Ir", 9.61, -5.76, 3.84], ["Ir", 11.52, -3.82, 3.83], ["Ir", 13.44, -1.92, 3.84], ["Ir", 15.36, -0.01, 3.85], ["Ir", 5.75, -11.53, 5.76], ["Ir", 7.69, -9.61, 5.76], ["Ir", 9.6, -7.68, 5.76], ["Ir", 11.53, -5.77, 5.77], ["Ir", 13.44, -3.85, 5.76], ["Ir", 15.36, -1.92, 5.76], ["Ir", 13.44, -5.77, 7.69], ["Ir", 15.39, -3.8, 7.67], ["Ir", 1.92, -3.84, -1.92], ["Ir", 5.75, -0.02, -1.92], ["Ir", 3.83, -3.85, -0.01], ["Ir", 5.74, -1.92, 0.0], ["Ir", 7.67, 0.0, 0.0], ["Ir", 9.6, 1.92, 0.0], ["Ir", 11.54, 3.84, 0.0], ["Ir", 3.83, -5.78, 1.94], ["Ir", 5.77, -3.85, 1.92], ["Ir", 7.67, -1.96, 1.96], ["Ir", 9.59, 0.0, 1.92], ["Ir", 3.85, -7.68, 3.84], ["Ir", 5.76, -5.76, 3.85], ["Ir", 7.68, -3.85, 3.85], ["Ir", 9.6, -1.92, 3.85], ["Ir", 11.52, 0.0, 3.85], ["Ir", 5.77, -7.69, 5.76], ["Ir", 7.68, -5.74, 5.74], ["Ir", 9.61, -3.85, 5.77], ["Ir", 11.53, -1.95, 5.78], ["Ir", 5.78, -9.62, 7.69], ["Ir", 7.69, -7.68, 7.68], ["Ir", 9.6, -5.76, 7.68], ["Ir", 1.94, -1.9, 0.02], ["Ir", 5.78, 1.95, 0.02], ["Ir", 1.91, -3.84, 1.91], ["Ir", 5.75, -0.01, 1.92], ["Ir", 3.83, -3.85, 3.84], ["Ir", 3.85, -5.79, 5.79], ["Ir", 3.83, -7.66, 7.69], ["Ir", 0.01, 0.0, 0.0]]}, "run_times": ["relaxations with the learned potential PET-MAD, and not DFT, 4 runs (208 atoms): 29 to 32 s each on 4 vCPUs (AMD EPYC).", "PBEsol relaxation, in VASP, 4 runs (208 atoms): 1,776 to 3,052 s each on 32 vCPUs (AMD EPYC).", "r²SCAN single point with optical matrix elements, in VASP, 6 runs (208 atoms): 3,081 to 7,543 s each on 32 vCPUs (AMD EPYC, Intel Xeon).", "PBEsol single point with optical matrix elements, in VASP, 6 runs (208 atoms): 2,370 to 8,502 s each on 32 vCPUs (AMD EPYC, Intel Xeon).", "LDA single point with optical matrix elements, in VASP, 6 runs (208 atoms): 1,721 to 6,504 s each on 32 vCPUs (AMD EPYC, Intel Xeon)."]}